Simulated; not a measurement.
{"formula": "Cu2MgSiSe3S", "space_group": "Cm", "property": "Seebeck coefficient against doping and temperature", "of": {"carriers": "electrons"}, "method": {"name": "Boltzmann equation at a constant relaxation time, on r²SCAN's bands with spin–orbit coupling", "program": "The DFT code and BoltzTraP2 26.3.1"}, "notes": ["BoltzTraP2 interpolated the bands from 382 k-points that symmetry leaves distinct, and misses further points near the edges by about 2 meV.", "Each mass is that of one parabolic band with as many electrons and the same conductivity or Seebeck coefficient.", "The values without an axis are for grains of all orientations side by side. In so low a symmetry the axes are the conductivity's principal ones, which are found anew at each doping and temperature.", "While one sign of carrier conducts, the coefficient depends on how the relaxation time changes with energy, and not on its length. The second set of values has scattering in proportion to the density of states, which in doped crystals missed measurements by more, nearly always falling short, and sometimes had the wrong sign.", "Doping only moves the Fermi level in the static crystal's bands, which is crude at 10²¹ per cm³. Phonon drag and polarons are left out, and whether the crystal can be so doped or so heated isn't calculated.", "The remaining notes are on the crystal's structure and ground state.", "r²SCAN puts Cu's and Ag's filled d levels too high, so such a compound's gap is typically 0.6 to 1.1 eV too narrow, and can close."], "caution": "Some of these results are doubtful; see the notes after them.", "values": {"net_doping_per_cm3": [1e+18, 1e+19, 1e+20, 1e+21], "seebeck_coefficient_microvolt_per_K": {"300 K": [-286, -116, -32, null], "600 K": [-378, -192, -74, null], "900 K": [-447, -257, -127, null]}, "seebeck_coefficient_with_scattering_by_density_of_states_microvolt_per_K": {"300 K": [-234, -76, -2, null], "600 K": [-320, -136, -6, null], "900 K": [-373, -183, -27, null]}, "seebeck_coefficient_by_axis_microvolt_per_K": {"best conducting": {"300 K": [-285, -115, -34, null], "600 K": [-376, -195, -80, null], "900 K": [-453, -264, -139, null]}, "second": {"300 K": [-286, -117, -32, null], "600 K": [-380, -190, -72, null], "900 K": [-445, -255, -129, null]}, "third": {"300 K": [-286, -116, -29, null], "600 K": [-378, -192, -69, null], "900 K": [-443, -252, -112, null]}}, "conductivity_over_relaxation_time_1e18_per_ohm_m_s": {"300 K": [0.14, 1.3, 9.2, null], "600 K": [0.12, 1.2, 8.6, null], "900 K": [0.11, 1.0, 7.5, null]}, "conductivity_over_relaxation_time_by_axis_1e18_per_ohm_m_s": {"best conducting": {"300 K": [0.14, 1.3, 9.7, null], "600 K": [0.12, 1.2, 9.2, null], "900 K": [0.11, 1.1, 8.2, null]}, "second": {"300 K": [0.14, 1.3, 8.9, null], "600 K": [0.12, 1.2, 8.3, null], "900 K": [0.11, 1.0, 7.4, null]}, "third": {"300 K": [0.13, 1.2, 8.8, null], "600 K": [0.12, 1.1, 8.3, null], "900 K": [0.1, 0.98, 7.0, null]}}, "undoped_seebeck_coefficient_microvolt_per_K": {"900 K": -571}, "undoped_seebeck_coefficient_with_scattering_by_density_of_states_microvolt_per_K": {"900 K": -784}, "undoped_seebeck_coefficient_by_axis_microvolt_per_K": {"best conducting": {"900 K": -535}, "second": {"900 K": -556}, "third": {"900 K": -630}}, "undoped_conductivity_over_relaxation_time_1e18_per_ohm_m_s": {"900 K": 0.00096}, "undoped_conductivity_over_relaxation_time_by_axis_1e18_per_ohm_m_s": {"best conducting": {"900 K": 0.001}, "second": {"900 K": 0.00097}, "third": {"900 K": 0.0009}}, "undoped_carriers_of_each_sign_per_cm3": {"900 K": 7700000000000000.0}, "fermi_level_above_the_conduction_band_bottom_eV": {"300 K": [-0.02, 0.07, 0.32, null], "600 K": [-0.1, 0.04, 0.3, null], "900 K": [-0.2, -0.01, 0.25, null]}, "conductivity_mass_in_electron_masses": {"300 K": [0.21, 0.22, 0.31, null], "600 K": [0.23, 0.24, 0.33, null], "900 K": [0.27, 0.28, 0.37, null]}, "seebeck_mass_in_electron_masses": {"300 K": [0.2, 0.2, 0.23, null], "600 K": [0.2, 0.21, 0.27, null], "900 K": [0.23, 0.24, 0.35, null]}, "highest_power_factor_over_relaxation_time_1e10_W_per_m_K2_s": {"300 K": 3.1, "600 K": 13, "900 K": 32}, "doping_at_that_power_factor_per_cm3": {"300 K": 3e+20, "600 K": 4e+20, "900 K": 6e+20}, "seebeck_coefficient_at_that_power_factor_microvolt_per_K": {"300 K": -40, "600 K": -78, "900 K": -113}, "with_a_coefficient_of_at_least_100_microvolt_per_K": {"highest_power_factor_over_relaxation_time_1e10_W_per_m_K2_s": {"300 K": 1.7, "600 K": 4.7}, "doping_at_that_power_factor_per_cm3": {"300 K": 7e+18, "600 K": 2e+19}, "seebeck_coefficient_at_that_power_factor_microvolt_per_K": {"300 K": -137, "600 K": -135}}, "gap_of_these_bands_eV": 1.44}, "structure": {"cell": {"a": 7.922, "b": 7.937, "c": 6.629, "beta": 126.18}, "sites": [["Cu", "4b", 0, 0.2359, 0], ["Mg", "2a", 0.4812, 0, 0.4739], ["Si", "2a", 0.9988, 0, 0.4828], ["Se", "2a", 0.6395, 0, 0.2252], ["Se", "4b", 0.1235, 0.2298, 0.7423], ["S", "2a", 0.0955, 0, 0.2384]], "relaxed_in": "r²SCAN", "starting_structure": "a calculated one from the Open Quantum Materials Database"}, "ground_state": {"method": "r²SCAN", "program": "dft", "energy_above_hull_meV_per_atom": 20, "magnetic_order": "none"}, "notes_on_the_results": {"notes": ["The bands have a gap of 1.44 eV, against a gap of 1.46 eV without spin–orbit coupling.", "Within 0.3 eV of their bottom, the conduction bands have minima at Γ (one valley).", "The undoped values hang on the gap, and the coefficient above all on the assumption that electrons and holes have the same relaxation time. At 900 K they hold only for a perfect crystal, since a real one's defects can outnumber so few carriers. At 900 K the coefficient can be tens of μV/K off, since the sums count no state over 18 kT from the Fermi level. At 300 and 600 K the gap is too wide for the sums to give them.", "A null Seebeck coefficient at one doping is where the Fermi level would lie over 0.5 eV beyond the gap, which wasn't calculated.", "The highest power factor is sought among the dopings of 10¹⁷ to 10²¹ per cm³ that give the coefficient the carriers' own sign, and leave the Fermi level within 0.5 eV of the gap. At 300, 600 and 900 K it is still rising at one of those limits. At 300 and 600 K its coefficient is under 100 μV/K in size, so the carriers' own conduction of heat would leave a poor thermoelectric."], "on_the_method": {"known_error": "In our only tests with gaps over 1 eV in r²SCAN, on three oxides and TiCoSb, whose gaps reach 2.2 eV, it fell short of all 14 measured coefficients, typically by a third."}}, "run_times": {"this_property": ["r²SCAN+SOC single point with band energies, 4 runs (8 atoms, 60 k-points): from 12 s (bands at 5 k-points) to 47 s (bands at 256 k-points) on 16 vCPUs (AMD EPYC), summing to 2.0 min.", "BoltzTraP2, band interpolation and Boltzmann transport (8 atoms, 16 bands, 382 irreducible k-points): 32 s on 4 vCPUs (AMD EPYC).", "BoltzTraP2, band interpolation and search for valleys (8 atoms, 16 bands, 382 irreducible k-points): 21 s on 4 vCPUs (AMD EPYC).", "Together these used 36 vCPU-minutes."]}}